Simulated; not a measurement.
{"formula": "Ba2YGaTe5", "space_group": "Cmc2_1", "property": "surface energy and band edges", "of": {"face": "(0 2 1)", "terminations": ["Te, with Ba2Te at 1.11 Å beneath it as cut", "Te, with Te at 0.34 Å and Ba at 1.37 Å beneath it as cut"]}, "method": {"name": "r²SCAN+rVV10 on a slab", "program": "dft"}, "notes": ["The cut breaks 11.6 Ba–Te (3.42 to 3.97 Å) bonds per nm², for the two new faces together.", "The slab's two sides differ, so its energy and stress are their means, and any pair of numbers is in the order of the terminations.", "The slab is bare and stoichiometric. A learned potential (PET-OMat) chose its cut.", "The values leave out spin–orbit coupling.", "The remaining notes are on the crystal's structure and ground state.", "Without spin–orbit coupling, a narrow gap in r²SCAN+rVV10 of a compound of Sb, Te, Hg or Tl can be too wide as well as too narrow.", "With spin–orbit coupling a gap in r²SCAN+rVV10 is usually too narrow, so it needn't be nearer the real one than the gap without."], "caution": "Some of these results are doubtful; see the notes after them.", "structure": {"cell": {"a": 4.467, "b": 20.16, "c": 14.149}, "sites": [["Ba", "4a", 0, 0.1215, 0], ["Ba", "4a", 0, 0.1268, 0.3612], ["Y", "4a", 0, 0.204, 0.6625], ["Ga", "4a", 0, 0.4405, 0.2609], ["Te", "4a", 0, 0.0439, 0.653], ["Te", "4a", 0, 0.2969, 0.0175], ["Te", "4a", 0, 0.3126, 0.3168], ["Te", "4a", 0, 0.3518, 0.6795], ["Te", "4a", 0, 0.4984, 0.9207]], "relaxed_in": "r²SCAN+rVV10", "starting_structure": "a measured one from the Crystallography Open Database", "slab": {"atoms": 54, "thickness_A": 24.6, "surface_cell": {"a": 4.47, "b": 17.52, "gamma": 82.7}}}, "values": {"mean_surface_energy_J_per_m2": null, "ionisation_energy_eV": null, "electron_affinity_eV": null}, "ground_state": {"method": "r²SCAN+rVV10", "program": "dft", "energy_above_hull_meV_per_atom": 0, "magnetic_order": "none"}, "notes_on_the_results": {"notes": ["As cut, the slab has an electric field inside, from a polar cut or from charge that passes between its sides, and it wasn't relaxed. Another termination of this face needn't have one. Such a field tilts a slab's levels, and makes its energy depend on its thickness. So its figures are unreliable, and none is given as a value."], "on_the_method": {"known_error": "None applies, since it gives no value."}}, "run_times": {"this_property": ["The learned potential PET-OMat, first guess at the structure, which DFT may not use (18 atoms): 10 s on 4 vCPUs (AMD EPYC).", "The learned potential PET-OMat, screening and relaxations of candidate slabs, 4 runs (at most 128 atoms): from 56 s (1 face) to 6.5 min (15 faces) on 16 vCPUs, summing to 10 min.", "r²SCAN+rVV10 relaxation in a fixed cell, 2 runs (36 atoms, 10 k-points, cell with vacuum): 8.0 min (5 steps) and 10 min (6 steps) on 4 vCPUs.", "r²SCAN+rVV10 relaxation in a fixed cell (54 atoms, 10 k-points, cell with vacuum, 6 steps): 2.2 min on 16 vCPUs (AMD EPYC).", "r²SCAN+rVV10 single point, 6 runs: from 76 s (18 atoms, 63 k-points) to 10 min (18 atoms, 390 k-points) on 4 vCPUs (Intel Xeon), summing to 24 min.", "r²SCAN+rVV10 single point, 2 runs (cell with vacuum): 1.8 min (54 atoms, 14 k-points) and 3.1 min (36 atoms, 78 k-points) on 16 vCPUs.", "r²SCAN+rVV10 single point with band energies (54 atoms, 14 k-points, bands at 21 k-points, cell with vacuum): 3.1 min on 16 vCPUs (AMD EPYC).", "r²SCAN+rVV10 single point with band energies (18 atoms, 40 k-points, bands at 1 k-point): 47 s on 4 vCPUs (Intel Xeon 6975P-C).", "HSE06 single point with band energies (18 atoms, 24 k-points, bands at 1 k-point): 47 s on 32 vCPUs (AMD EPYC).", "r²SCAN+rVV10 single point with band energies (18 atoms, 24 k-points, bands at 1 k-point): 28 s on 4 vCPUs (AMD EPYC).", "r²SCAN+rVV10 single point with band energies, 3 runs (cell with vacuum): from 3.1 min (54 atoms, 14 k-points, bands at 21 k-points) to 13 min (144 atoms, 4 k-points, bands at 9 k-points) on 16 vCPUs (AMD EPYC), summing to 29 min.", "r²SCAN+rVV10 single point with band energies (108 atoms, 28 k-points, bands at 17 k-points, cell with vacuum): 15 min on 32 vCPUs (AMD EPYC).", "r²SCAN+rVV10 single point, 21 runs: from 23 s (36 atoms, 8 k-points, cell with vacuum) to 10 min (72 atoms, 42 k-points, cell with vacuum) on 16 vCPUs, summing to 58 min.", "r²SCAN+rVV10 single point, 2 runs (108 atoms, 28 k-points, cell with vacuum): 4.9 to 8.6 min each on 32 vCPUs (AMD EPYC).", "HSE06 single point, 3 runs (cell with vacuum): from 2.4 min (36 atoms, 8 k-points) to 26 min (72 atoms, 6 k-points) on 16 vCPUs (AMD EPYC), summing to 32 min.", "r²SCAN+rVV10 relaxation in a fixed cell, 7 runs (cell with vacuum): from 1.7 min (54 atoms, 10 k-points, 5 steps) to 34 min (144 atoms, 4 k-points, 9 steps) on 16 vCPUs (AMD EPYC), summing to 75 min.", "r²SCAN+rVV10 relaxation in a fixed cell (108 atoms, 15 k-points, cell with vacuum, 7 steps): 8.8 min on 32 vCPUs (AMD EPYC).", "Together these used 80 vCPU-hours.", "These runs were for 8 cuts of its faces together."]}}